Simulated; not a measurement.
{"formula": "Y2NiRh", "space_group": "Amm2", "property": "Bader charges", "method": {"name": "r²SCAN, with Bader's analysis of the density", "program": "our DFT code", "known_error": "In our tests on over 100 crystals, our DFT code's and VASP's mean charges of an element differed by 0.01 e in the median, and by about 0.3 e at most, in perchlorates, where our DFT code's match a calculation with all the electrons."}, "notes": ["A Bader charge is not an oxidation state: in a salt it's usually smaller, and in an alloy it also counts how the atoms share the space.", "Our own script averages the atoms' charges, and gives any maximum of the density on a bond between two like atoms of a non-metal or metalloid to those atoms.", "Electrons between the atoms, as in an electride, count as an atom's unless the density has a maximum there."], "values": {"mean_charges_e": {"Y": 1.56, "Ni": -1.33, "Rh": -1.8}, "mean_basin_volumes_Å3": {"Y": 16.3, "Ni": 22.7, "Rh": 27.4}}, "structure": {"cell": {"a": 4.039, "b": 3.861, "c": 10.594}, "sites": [["Y", "2a", 0, 0, 0], ["Y", "2b", 0.5, 0, 0.2835], ["Ni", "2a", 0, 0, 0.7183], ["Rh", "2b", 0.5, 0, 0.5673]], "relaxed_in": "r²SCAN", "starting_structure": "a calculated one from the Alexandria database"}, "ground_state": {"method": "r²SCAN", "program": "our DFT code", "energy_above_hull_meV_per_atom": 14, "magnetic_order": "none"}, "run_times": {"this_property": ["Our DFT code, r²SCAN single point with Bader charges (4 atoms, 2,646 k-points): 50 s on 4 vCPUs (AMD EPYC)."]}}